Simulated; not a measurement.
{"formula": "La4AuPTe2", "space_group": "P2/m", "property": "electric field gradients and quadrupole couplings", "method": {"name": "r²SCAN+rVV10", "program": "dft", "known_error": "These runs use's own PAW data, which differ from the ground state's."}, "notes": ["The gradients are for atoms at rest. Vzz is the tensor's principal value of largest size. A coupling is the size of eQVzz/h, for the isotope's tabulated quadrupole moment Q (Stone, IAEA, INDC(NDS)-0833, 2021). A site's number counts its element's sites in the structure's order.", "Spin–orbit coupling is left out, which can move the gradients at and beside Au and Te. In our tests it moved some heavy elements' by next to nothing, and Bi's in Bi₂Se₃ by over half."], "caution": "Some of these results are doubtful; see the notes after them.", "structure": {"cell": {"a": 7.748, "b": 4.364, "c": 7.803, "beta": 108.87}, "sites": [["La", "2m", 0.2696, 0, 0.7754], ["La", "2n", 0.2478, 0.5, 0.2262], ["Au", "1a", 0, 0, 0], ["P", "1e", 0.5, 0.5, 0], ["Te", "1f", 0, 0.5, 0.5], ["Te", "1g", 0.5, 0, 0.5]], "relaxed_in": "r²SCAN+rVV10", "starting_structure": "a calculated one from the Alexandria database"}, "values": {"sites": {"La1": {"Vzz_1e21_V_per_m2": 1.06, "asymmetry": 0.7, "isotope": "139La", "quadrupole_coupling_size_MHz": 5.27, "highest_NQR_line_MHz": 1.07}, "La2": {"Vzz_1e21_V_per_m2": -3.86, "asymmetry": 0.7, "isotope": "139La", "quadrupole_coupling_size_MHz": 19.2, "highest_NQR_line_MHz": 3.9}, "Au": {"Vzz_1e21_V_per_m2": -20.1, "asymmetry": 0.41, "Vzz_axis": "at 75° to its shortest bond (to La)", "isotope": "197Au", "quadrupole_coupling_size_MHz": 266, "highest_NQR_line_MHz": 137}, "P": {"Vzz_1e21_V_per_m2": 0.62, "asymmetry": 0.14}, "Te1": {"Vzz_1e21_V_per_m2": -1.32, "asymmetry": 0.83}, "Te2": {"Vzz_1e21_V_per_m2": -1.16, "asymmetry": 0.78}}}, "ground_state": {"method": "r²SCAN+rVV10", "program": "dft", "energy_above_hull_meV_per_atom": 62, "magnetic_order": "none"}, "notes_on_the_results": {"notes": ["By Löwdin's projections in the DFT code, Au's d orbitals hold 9.56 electrons, and dxy + dx²−y² − (dxz + dyz)/2 − dz² is 0.00, with z along the axis of Vzz. These counts move charge from anions to cations, so they compare only between sites with like neighbours, and to about 0.03 electron. A positive imbalance makes Vzz more positive, but uneven p orbitals, which aren't counted, often outweigh it.", "The gradient at Au is less sure than the known error says. Those of linear gold(I) were 11 to 38% too small, and those of square-planar gold(III) up to 1.9 mm/s off, most of all where the measured one is near zero.", "At La1, La2, P, Te1 and Te2, a coarser mesh of k-points may change the gradient by up to a quarter, or by 0.04 × 10²¹ V/m² where it is small.", "Where the asymmetry is near 1, Vzz's sign and axis say little."]}, "run_times": {"this_property": ["r²SCAN+rVV10 single point with electric field gradients (8 atoms, 1,620 k-points): 47 s on 16 vCPUs (Intel Xeon).", "r²SCAN+rVV10 single point with electric field gradients on a coarser k-mesh as a check (8 atoms, 784 k-points): 3.3 min on 4 vCPUs (Intel Xeon).", "r²SCAN+rVV10 single point (8 atoms, 384 k-points): 25 s on 16 vCPUs (AMD EPYC).", "Together these used 32 vCPU-minutes."]}}